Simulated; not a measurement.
{"material": "Y₂In on AlGaN₂(10-10)", "family": "contacts to nitride semiconductors", "design": {"semiconductor": "AlGaN2", "face": "(10-10)", "contact": "Y2In"}, "name": "Y₂In on AlGaN₂(10-10)", "semiconductor": "AlGaN2", "semiconductor_face": "(10-10)", "contact": "Y2In", "contact_structure": "relaxed from COD 1539401", "contact_space_group": "P6_3/mmc", "spin": "none, so any magnetic order is left out", "terminating_element": null, "segregated_element": null, "method": "Periodic cells of alternating semiconductor and contact, each with two interfaces and its own orientation of the contact, which takes the strain. The learned potential PET-MAD chose each cell's endings and arrangement. Our DFT code then relaxed all but the semiconductor's middle in r²SCAN (PAW, 480 eV). A barrier joins r²SCAN's Fermi level to the bulk's HSE06 band edges through the electrostatic potential in that middle, with spin–orbit coupling in the valence edge. It is the named face's, and the interface energy is the mean of that face's and the opposite one's. The interface energy is against the bulk semiconductor and the strained contact, whose strain energy is the learned potential's, at the chemical potentials given, which are in the middle of any range that is left free, and against the pure element for any added atoms. That with no reservoir has each cell at the potentials that favour it least, of those that the two crystals allow with the difference between the two mixed elements held as given. A relaxation has settled once its forces are under 0.12 eV/Å and the next step promises under 0.03 eV, or once they are under 0.35 eV/Å and two steps have gained under 0.03 eV.", "check_against_measurements": {"summary": "This method failed its comparison with measurements on such contacts. Against published electron barriers of 13 contacts on GaN and AlN, it was 1.16 eV off (root mean square), though studies of n-type and p-type layers differ by more than that among themselves. Within one study, the difference between two contacts was 1.00 eV off, which is worse than the 0.42 eV of predicting none. AlGaN₂, BN, most compounds and interface energies are unchecked. That comparison came before the search was made to favour stoichiometric faces, and a rerun of most of its cases was still worse than predicting none. The calculated gaps of GaN and AlN are 3.15 and 5.61 eV, against a measured 3.43 (Liu et al., MRS Proceedings) and 6.02 (Physical Review B 82, 075208, 2010). So these values are this method's, and aren't known to be a real contact's.", "properties": {}}, "notes": ["this face is nonpolar, but the ordered crystal's two sides differ, so the barrier is one side's, and is rough, as the potential's slope in the semiconductor's middle is followed in a straight line to the face", "every interface is clean and at 0 K; the search lets the outer 3 to 4 Å of each crystal mix, which for a reactive metal can take up most or all of the contact, as that may be only 11 Å thick", "the search is short and can miss the lowest arrangement, and the barriers have no image lowering or band bending", "the k-mesh is shifted to leave out the zone's centre, so states at a band's very edge aren't sampled; a negative barrier means that the Fermi level lies in the band, and its size is rough", "VASP supplied the band edges' small steps from the k-mesh to the true extrema, and the spin–orbit shift", "the two mixed elements' chemical potentials differ as the energies of formation of AlN and GaN do, or as nearly as the contact allows", "in choosing the cells, any more or less N than a stoichiometric face has was priced at whichever end of the semiconductor's range of chemical potentials favours it least", "AlGaN₂ is an ordered crystal, which stands for the alloy with equal parts"], "caution": "Some of these results are doubtful; see the notes after them.", "electron_barrier_eV": 1.92, "hole_barrier_eV": 2.26, "hse06_band_gap_eV": 4.18, "interface_energy_J_per_m2": -0.5, "interface_energy_with_no_reservoir_J_per_m2": 0.07, "values_are": "means over the cells", "cells_without_a_result": 0, "barrier_standard_error_eV": 0.27, "barrier_standard_error_is": "from the 0.27 eV by which such a contact's cells usually scatter", "chemical_potentials_against_the_elements_eV": {"Al": -2.6, "Ga": -0.65, "N": -0.65, "Y": -0.38, "In": -0.76}, "cells": [{"contact_face": "(0001)", "contact_strains_percent": [1.1, -5.5], "area_angstrom2": 48.1, "formula": "Al24Ga24In8N51Y20", "electron_barrier_eV": 1.92, "hole_barrier_eV": 2.26, "interface_energy_J_per_m2": -0.5, "rough_electron_barrier_at_the_opposite_face_eV": 1.12, "k_mesh": [6, 4, 1], "largest_force_eV_per_angstrom": 0.191, "relaxation_settled": true, "thickest_mixed_layer_angstrom": 4.7, "contact_atoms": 28, "contact_atoms_over_3.6_angstrom_from_the_semiconductors": 12, "structure_from_the_learned_potential": {"lattice_angstrom": [[0.0, 5.098, 0.0], [-9.436, 0.0, 0.0], [1.265, -2.449, 39.213]], "species": ["In", "In", "Y", "Y", "Y", "N", "Y", "Y", "N", "Ga", "N", "Al", "N", "N", "N", "Al", "Al", "N", "Ga", "Ga", "N", "Ga", "N", "Al", "N", "Al", "N", "Al", "N", "Ga", "N", "Ga", "N", "Ga", "N", "Al", "N", "Al", "N", "Al", "N", "Ga", "N", "Ga", "N", "Ga", "N", "Al", "N", "Al", "N", "Al", "N", "Ga", "N", "Ga", "N", "Ga", "N", "Al", "N", "Al", "N", "Al", "N", "Ga", "N", "Ga", "N", "Ga", "N", "Al", "N", "Al", "N", "Al", "N", "Ga", "N", "Ga", "N", "Ga", "N", "Al", "Al", "N", "Al", "N", "N", "N", "Ga", "N", "N", "Ga", "Ga", "Al", "N", "Al", "N", "Al", "N", "N", "N", "Ga", "N", "Y", "Y", "Y", "Y", "In", "Y", "In", "Ga", "Y", "Y", "In", "In", "Y", "Y", "Y", "Y", "In", "In", "Y", "Y", "Y", "Y"], "cartesian_positions_angstrom": [[-1.302, 2.729, -14.112], [-6.258, 0.125, -13.855], [-4.454, 2.67, -13.662], [-0.072, 0.187, -12.841], [-3.398, 0.083, -11.699], [-3.452, 2.605, -11.641], [-6.863, 4.303, -10.849], [-1.375, 2.656, -10.833], [-1.258, 0.221, -10.75], [-5.013, 2.31, -10.507], [-5.106, 0.376, -10.303], [-1.517, 5.054, -8.76], [-7.833, 3.319, -8.78], [-1.557, 3.176, -8.667], [-4.729, 3.118, -8.651], [-4.725, 5.011, -8.558], [-7.881, 4.992, -8.078], [-3.104, 0.531, -7.798], [-9.415, 2.578, -7.783], [-6.303, 2.539, -7.74], [-0.042, 0.622, -7.7], [-3.121, 2.504, -7.76], [-6.278, 0.588, -7.615], [-6.268, -0.008, -5.804], [-6.304, 3.209, -5.924], [-3.131, -0.009, -5.927], [-3.147, 3.19, -5.939], [-9.471, 0.009, -5.839], [-9.418, 3.219, -5.948], [-7.864, 2.55, -4.994], [-7.864, 0.584, -4.994], [-4.718, 2.55, -4.994], [-4.718, 0.584, -4.994], [-1.573, 2.55, -4.994], [-1.573, 0.584, -4.994], [-4.718, 0.012, -3.178], [-4.718, 3.217, -3.178], [-1.573, 0.012, -3.178], [-1.573, 3.217, -3.178], [-7.864, 0.012, -3.178], [-7.864, 3.217, -3.178], [-6.291, 2.55, -2.27], [-6.291, 0.584, -2.27], [-3.145, 2.55, -2.27], [-3.145, 0.584, -2.27], [-9.436, 2.55, -2.27], [-9.436, 0.584, -2.27], [-3.145, 0.012, -0.454], [-3.145, 3.217, -0.454], [-9.436, 0.012, -0.454], [-9.436, 3.217, -0.454], [-6.291, 0.012, -0.454], [-6.291, 3.217, -0.454], [-4.718, 2.55, 0.454], [-4.718, 0.584, 0.454], [-1.573, 2.55, 0.454], [-1.573, 0.584, 0.454], [-7.864, 2.55, 0.454], [-7.864, 0.584, 0.454], [-1.573, 0.012, 2.27], [-1.573, 3.217, 2.27], [-7.864, 0.012, 2.27], [-7.864, 3.217, 2.27], [-4.718, 0.012, 2.27], [-4.718, 3.217, 2.27], [-3.145, 2.55, 3.178], [-3.145, 0.584, 3.178], [-9.436, 2.55, 3.178], [-9.436, 0.584, 3.178], [-6.291, 2.55, 3.178], [-6.291, 0.584, 3.178], [-9.436, 0.012, 4.994], [-9.436, 3.217, 4.994], [-6.291, 0.012, 4.994], [-6.291, 3.217, 4.994], [-3.145, 0.012, 4.994], [-3.145, 3.217, 4.994], [-1.574, 2.556, 5.911], [-1.571, 0.586, 5.923], [-7.869, 2.553, 5.895], [-7.869, 0.589, 5.897], [-4.712, 2.551, 5.883], [-4.713, 0.589, 5.906], [-7.878, 5.105, 7.687], [-4.691, 5.116, 7.71], [-4.699, 3.223, 7.694], [-1.572, 5.11, 7.731], [-7.888, 3.212, 7.727], [-1.577, 3.214, 7.745], [-6.308, 0.607, 8.564], [-6.276, 2.56, 8.562], [-9.421, 0.579, 8.66], [-3.124, 0.602, 8.67], [-3.158, 2.568, 8.658], [-0.018, 2.548, 8.672], [-6.285, 5.108, 10.311], [-6.216, 3.255, 10.343], [-0.015, 5.051, 10.427], [-3.251, 3.263, 10.471], [-3.137, 5.148, 10.495], [-0.093, 3.18, 10.506], [-4.769, 0.637, 11.258], [-1.484, 0.412, 11.552], [-4.77, 2.634, 11.495], [-7.806, 0.306, 11.609], [-7.785, 2.706, 11.692], [-1.792, 2.732, 11.929], [-5.724, 0.222, 13.164], [-0.021, 0.245, 13.361], [-7.65, 2.787, 14.946], [-4.507, 2.783, 15.243], [-2.846, 0.235, 14.974], [-9.256, 0.251, 16.253], [-1.248, 2.796, 16.213], [-6.386, 0.242, 16.717], [-9.516, 0.25, 18.858], [-4.817, 2.794, 18.592], [-3.098, 0.243, 18.168], [-7.913, 2.797, 18.508], [-1.79, 2.794, 20.201], [-6.114, 0.246, 20.293], [-3.043, 0.244, 21.936], [-7.754, 2.798, 21.948], [-9.396, 0.248, 21.881], [-4.708, 2.792, 22.21], [-1.396, 2.798, 23.718], [-6.545, 0.254, 24.011]]}, "structure_relaxed_in_r2scan": {"lattice_angstrom": [[0.0, 5.098, 0.0], [-9.436, 0.0, 0.0], [1.001, -2.5, 39.239]], "species": ["In", "In", "Y", "Y", "Y", "N", "Y", "Y", "N", "Ga", "N", "Al", "N", "N", "N", "Al", "Al", "N", "Ga", "Ga", "N", "Ga", "N", "Al", "N", "Al", "N", "Al", "N", "Ga", "N", "Ga", "N", "Ga", "N", "Al", "N", "Al", "N", "Al", "N", "Ga", "N", "Ga", "N", "Ga", "N", "Al", "N", "Al", "N", "Al", "N", "Ga", "N", "Ga", "N", "Ga", "N", "Al", "N", "Al", "N", "Al", "N", "Ga", "N", "Ga", "N", "Ga", "N", "Al", "N", "Al", "N", "Al", "N", "Ga", "N", "Ga", "N", "Ga", "N", "Al", "Al", "N", "Al", "N", "N", "N", "Ga", "N", "N", "Ga", "Ga", "Al", "N", "Al", "N", "Al", "N", "N", "N", "Ga", "N", "Y", "Y", "Y", "Y", "In", "Y", "In", "Ga", "Y", "Y", "In", "In", "Y", "Y", "Y", "Y", "In", "In", "Y", "Y", "Y", "Y"], "cartesian_positions_angstrom": [[-1.076, 2.826, -14.004], [-6.09, 0.156, -13.896], [-4.244, 2.704, -13.865], [0.107, 0.3, -12.47], [-3.432, 0.086, -11.794], [-3.553, 2.688, -11.672], [-6.814, 3.98, -10.877], [-1.459, 2.692, -10.814], [-1.428, 0.316, -10.664], [-4.842, 2.2, -10.358], [-5.06, 0.313, -10.299], [-1.553, 5.088, -8.746], [-7.814, 3.3, -8.763], [-1.572, 3.204, -8.638], [-4.717, 3.111, -8.6], [-4.748, 5.005, -8.542], [-7.904, 5.137, -8.44], [-3.129, 0.542, -7.756], [-9.402, 2.606, -7.795], [-6.326, 2.54, -7.723], [-0.044, 0.634, -7.713], [-3.107, 2.504, -7.722], [-6.311, 0.585, -7.635], [-6.293, 0.001, -5.851], [-6.295, 3.21, -5.899], [-3.134, -0.004, -5.92], [-3.145, 3.198, -5.905], [-9.451, 0.018, -5.894], [-9.426, 3.218, -5.93], [-7.864, 2.55, -4.994], [-7.864, 0.584, -4.994], [-4.718, 2.55, -4.994], [-4.718, 0.584, -4.994], [-1.573, 2.55, -4.994], [-1.573, 0.584, -4.994], [-4.718, 0.012, -3.178], [-4.718, 3.217, -3.178], [-1.573, 0.012, -3.178], [-1.573, 3.217, -3.178], [-7.864, 0.012, -3.178], [-7.864, 3.217, -3.178], [-6.291, 2.55, -2.27], [-6.291, 0.584, -2.27], [-3.145, 2.55, -2.27], [-3.145, 0.584, -2.27], [-9.436, 2.55, -2.27], [-9.436, 0.584, -2.27], [-3.145, 0.012, -0.454], [-3.145, 3.217, -0.454], [-9.436, 0.012, -0.454], [-9.436, 3.217, -0.454], [-6.291, 0.012, -0.454], [-6.291, 3.217, -0.454], [-4.718, 2.55, 0.454], [-4.718, 0.584, 0.454], [-1.573, 2.55, 0.454], [-1.573, 0.584, 0.454], [-7.864, 2.55, 0.454], [-7.864, 0.584, 0.454], [-1.573, 0.012, 2.27], [-1.573, 3.217, 2.27], [-7.864, 0.012, 2.27], [-7.864, 3.217, 2.27], [-4.718, 0.012, 2.27], [-4.718, 3.217, 2.27], [-3.145, 2.55, 3.178], [-3.145, 0.584, 3.178], [-9.436, 2.55, 3.178], [-9.436, 0.584, 3.178], [-6.291, 2.55, 3.178], [-6.291, 0.584, 3.178], [-9.436, 0.012, 4.994], [-9.436, 3.217, 4.994], [-6.291, 0.012, 4.994], [-6.291, 3.217, 4.994], [-3.145, 0.012, 4.994], [-3.145, 3.217, 4.994], [-1.573, 2.555, 5.923], [-1.569, 0.587, 5.91], [-7.87, 2.552, 5.906], [-7.87, 0.59, 5.884], [-4.711, 2.55, 5.892], [-4.712, 0.591, 5.891], [-7.882, 5.106, 7.691], [-4.688, 5.116, 7.71], [-4.695, 3.225, 7.684], [-1.566, 5.111, 7.737], [-7.886, 3.215, 7.72], [-1.572, 3.216, 7.74], [-6.306, 0.611, 8.537], [-6.272, 2.562, 8.568], [-9.42, 0.582, 8.652], [-3.121, 0.605, 8.646], [-3.153, 2.568, 8.666], [-0.014, 2.55, 8.692], [-6.277, 5.117, 10.295], [-6.204, 3.262, 10.328], [-0.009, 5.065, 10.448], [-3.241, 3.264, 10.453], [-3.13, 5.154, 10.495], [-0.078, 3.187, 10.501], [-4.763, 0.657, 11.207], [-1.487, 0.439, 11.532], [-4.761, 2.638, 11.498], [-7.798, 0.336, 11.556], [-7.767, 2.728, 11.694], [-1.795, 2.738, 11.934], [-5.733, 0.246, 13.125], [-0.012, 0.271, 13.435], [-7.656, 2.811, 14.885], [-4.557, 2.798, 15.132], [-2.9, 0.249, 14.968], [-9.316, 0.247, 16.356], [-1.304, 2.795, 16.214], [-6.391, 0.254, 16.586], [-9.506, 0.258, 18.976], [-4.831, 2.8, 18.573], [-3.095, 0.251, 18.224], [-7.933, 2.806, 18.36], [-1.71, 2.802, 20.231], [-6.194, 0.253, 20.251], [-3.077, 0.252, 21.922], [-7.791, 2.81, 21.901], [-9.44, 0.264, 21.994], [-4.735, 2.798, 22.168], [-1.331, 2.812, 23.776], [-6.602, 0.256, 24.022]]}}], "notes_on_the_results": {"notes": ["in its cell the two crystals have mixed, so the interface isn't abrupt: the barrier there is that of the mixed layer found, and not of the contact's own crystal and face, and the interface energy includes the heat of that reaction, as far as this thin cell and short search let it go", "the search could add or remove atoms at the chemical potentials given, as if from a reservoir, and the interface energy includes what that gained; had the two crystals been their only source, with pure elements left over or the alloy's proportions shifted, the same cells would give 0.07 J/m², or less if those elements reacted in turn"]}, "run_times": ["structure search with the learned potential PET-MAD (127 atoms): 710 s on 16 vCPUs (AMD EPYC).", "r²SCAN relaxation in our DFT code (127 atoms): 396 s on 16 vCPUs (Intel Xeon).", "r²SCAN single point in our DFT code (127 atoms): 743 s on 16 vCPUs (Intel Xeon)."]}